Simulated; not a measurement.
{"material": "amorphous SiO₂/largely crystalline HfO₂ with an oxide layer of 75% Y and 25% Ge", "family": "dipole layers between amorphous silica and largely crystalline hafnia", "design": {"dopant": "Y", "codopant": "Ge", "share": 25}, "added_cations_1e14_per_cm2": {"Ge": 1.81, "Y": 5.44}, "method": "Learned potentials made this structure. NEP89 quenched the two films, and PET-MAD relaxed them, and then, with every mass set to 25 u, melted the middle of the stack at 5000 K, held it at 3200 K for 4.5 ps, cooled it to 1400 K in 9 ps and then to 100 K, and relaxed it. r²SCAN at 500 eV (PAW, Γ point, dipole correction) then relaxed it for up to 12 steps, towards 0.12 eV/Å. Atoms tagged 0 stayed where the potentials put them, and those tagged 2 moved as one body. The undoped stacks' and crystalline oxides' values were calculated beforehand in the DFT code, with the same PAW files. A threshold shift is the vacuum step of a blank, which is the same stack with a layer of HfO₂, less this stack's.", "check_against_measurements": "This method missed its check: for six elements, differences between mean shifts were 0.32 V off, where 0.25 was allowed and predicting no change gives 0.44. That supports a large change's direction, and not its size. The other quantities are unchecked. No measured shift was compared for Ge. Measured with Y alone, in other stacks: −0.14 V for 0.1 nm of its oxide, and −0.22 V for 0.7 nm (Zheng et al., IEEE Transactions on Electron Devices, 2022).", "limits": "There is no silicon channel, gate metal or fixed charge, and the layer was put at the interface by hand. The potentials have no explicit long-range electrostatics. PET-MAD's energies favour large dipoles more than r²SCAN's do, so it probably exaggerates differences between layers. The slab's free faces can set its gap. The melt's height is fixed by an assumed volume for each oxide, which the added thickness mostly repeats.", "note": "This is one small glass. Its step scatters from glass to glass by 0.6 to 1.2 V, depending on the layer, so only the mean of many is a prediction. A state's shares are as the DFT code divides it among the atoms, and another division would give other shares.", "zero_of_the_shifts": "The blank only adds HfO₂ to HfO₂, which should shift nothing, yet its vacuum step lies 0.26 ± 0.05 V from that of the stack with no layer, for an unknown cause. So the zero of these shifts is unsure by about that much, and those from the blank were mostly more negative than the measured ones.", "threshold_shift_of_all_cells_V": {"mean": -0.322, "standard_error": 0.075, "cells": 128, "mean_from_the_stack_with_no_layer": -0.057}, "r2SCAN": {"vacuum_step_hafnia_less_silica_eV": -0.172, "slab_gap_eV": 4.282, "highest_filled_state_shares": {"O": 0.96, "Si": 0.0, "Hf": 0.04, "Y": 0.0, "Ge": 0.0}, "lowest_empty_state_shares": {"O": 0.65, "Si": 0.14, "Hf": 0.12, "Y": 0.06, "Ge": 0.04}, "threshold_shift_V": -0.779, "largest_force_left_eV_per_angstrom": 0.32, "dopants": {"Ge": {"effective_coordination_number": 4.39, "oxygen_bond_angstrom": 1.793, "share_of_its_oxygens_on_Si": 0.33, "share_of_its_oxygens_on_Hf": 0.44}, "Y": {"effective_coordination_number": 5.13, "oxygen_bond_angstrom": 2.248, "share_of_its_oxygens_on_Si": 0.44, "share_of_its_oxygens_on_Hf": 0.56}}, "Si_O_Si_bridges": 42, "oxygens_on_one_Si": 12, "O_O_bonds": 0}, "structure_from_the_learned_potentials": {"cell_angstrom": [10.5, 10.5, 29.0], "elements": "O O O O Si O O Si O O O Si O O Si O O Si O O O O O O O O O O Si O Si O Si O O Si O Si O O O O Si O Si O O Si O O Si Si Si O O Si O O O O O Si Si O Si Si O Si Si Si O O O O O O O O O O Hf Hf Hf Hf Hf O Hf O O Hf Hf O O O O O O O O Hf O O O Hf Hf O Hf O O Hf Hf O Hf O O Hf O O O O O O Hf O O Hf Hf Hf O O Hf Hf Hf O Hf O O O O O O O O O Y O O O O O O Ge Y O Y Y O Ge Y O O O Y O O", "tags": "010000101011000010001100101101100111011101101010101010001111111000110110212121212221211122121222221122121221111222212111122112112111222211111221111111111111111111111", "positions_angstrom": [[1.927, 1.31, 7.551], [6.183, 10.039, 15.324], [3.949, 4.829, 5.78], [0.362, 1.265, 5.43], [1.901, 1.433, 5.918], [4.692, 8.739, 5.296], [5.84, 6.526, 11.905], [2.369, 4.428, 5.91], [1.368, 3.491, 14.368], [0.579, 6.617, 7.354], [6.689, 4.892, 10.157], [4.446, 5.735, 12.281], [9.398, 4.539, 7.131], [5.057, 4.369, 7.98], [8.849, 8.543, 5.976], [2.846, 0.21, 5.404], [9.509, 3.346, 13.2], [0.757, 1.27, 8.667], [10.086, 7.746, 5.254], [2.122, 8.178, 5.775], [1.033, 8.852, 11.793], [8.644, 1.086, 11.687], [7.41, 8.107, 5.343], [7.438, 3.297, 8.356], [5.343, 2.707, 9.906], [5.612, 6.641, 6.589], [4.825, 7.931, 9.464], [2.255, 8.152, 9.648], [5.364, 5.053, 6.55], [1.037, 4.249, 11.818], [4.118, 2.954, 10.928], [6.166, 9.104, 7.414], [8.04, 3.655, 6.879], [2.819, 3.502, 10.124], [0.418, 4.995, 9.476], [8.627, 8.322, 9.176], [9.86, 1.13, 7.863], [5.012, 9.311, 16.11], [3.973, 1.424, 11.55], [0.561, 2.45, 9.74], [2.357, 2.89, 5.356], [8.077, 9.717, 9.85], [7.162, 6.153, 11.026], [6.804, 4.389, 6.068], [0.427, 4.206, 13.309], [1.598, 4.3, 7.365], [3.846, 9.277, 11.513], [5.981, 8.136, 6.106], [8.367, 9.086, 12.506], [1.528, 5.65, 5.155], [4.794, 0.081, 11.077], [9.491, 1.085, 6.276], [6.13, 3.842, 9.096], [8.904, 10.156, 5.824], [3.611, 9.394, 7.602], [0.962, 7.053, 5.836], [4.518, 4.128, 11.958], [10.095, 8.089, 9.9], [8.302, 5.937, 12.143], [0.935, 10.418, 9.553], [7.694, 7.184, 9.854], [7.846, 10.192, 11.421], [3.592, 7.928, 10.529], [8.875, 8.168, 7.55], [4.966, 9.235, 8.493], [0.256, 5.11, 7.869], [3.387, 6.538, 11.303], [1.234, 3.813, 10.285], [3.306, 9.262, 6.002], [0.97, 8.956, 10.184], [5.01, 0.017, 9.468], [8.444, 2.309, 6.056], [2.535, 6.642, 23.783], [0.89, 5.394, 18.138], [2.531, 1.393, 23.786], [8.452, 7.35, 15.574], [6.033, 9.083, 23.842], [8.579, 10.317, 16.913], [4.28, 1.433, 21.832], [0.918, 2.976, 19.146], [9.534, 5.271, 22.311], [4.283, 2.686, 23.416], [0.784, 7.935, 23.413], [0.828, 1.106, 19.729], [7.782, 7.936, 23.413], [2.55, 2.977, 16.849], [9.638, 4.23, 18.081], [9.655, 7.878, 19.922], [7.782, 1.435, 21.831], [0.783, 2.685, 23.414], [0.889, 6.792, 19.571], [2.534, 9.083, 23.845], [6.404, 5.703, 15.738], [0.785, 4.157, 22.025], [0.779, 1.434, 21.83], [2.534, 3.834, 23.843], [9.532, 6.64, 23.784], [7.78, 6.685, 21.829], [4.233, 9.899, 17.498], [0.126, 6.762, 15.8], [6.031, 6.642, 23.783], [9.533, 3.831, 23.837], [2.525, 5.424, 20.203], [2.536, 0.021, 22.317], [7.93, 6.647, 19.738], [6.033, 1.393, 23.786], [6.033, 5.272, 22.312], [2.048, 6.983, 15.996], [7.72, 8.04, 18.207], [6.188, 2.22, 19.236], [4.334, 9.788, 19.5], [7.783, 9.408, 22.026], [6.033, 0.022, 22.316], [9.534, 9.08, 23.837], [6.034, 3.833, 23.84], [9.418, 9.373, 18.461], [4.281, 6.683, 21.826], [6.262, 10.458, 11.728], [8.063, 2.884, 18.524], [9.574, 0.175, 20.096], [7.943, 5.601, 17.977], [4.283, 4.156, 22.026], [4.283, 7.934, 23.413], [6.196, 1.461, 17.526], [2.599, 7.929, 19.166], [7.784, 2.686, 23.414], [4.307, 6.476, 19.676], [7.979, 1.806, 16.625], [4.283, 9.406, 22.027], [0.115, 7.951, 17.513], [1.164, 2.145, 15.817], [2.734, 3.936, 18.552], [9.535, 0.021, 22.314], [0.787, 9.408, 22.027], [2.534, 5.271, 22.313], [7.783, 4.158, 22.024], [5.33, 8.146, 19.653], [9.658, 5.007, 16.158], [6.098, 5.585, 20.158], [5.881, 0.379, 20.083], [0.713, 10.431, 18.123], [9.534, 1.389, 23.786], [0.782, 6.682, 21.829], [2.583, 0.162, 20.165], [4.153, 6.291, 15.811], [4.02, 5.892, 13.775], [4.373, 3.014, 19.198], [9.993, 2.51, 16.855], [0.748, 1.003, 13.044], [5.588, 7.846, 16.671], [7.406, 3.064, 15.3], [7.221, 6.882, 16.816], [8.221, 9.471, 14.864], [3.935, 5.515, 17.932], [2.089, 9.057, 17.025], [9.915, 7.465, 12.435], [1.72, 0.266, 15.58], [9.61, 1.543, 13.091], [8.053, 4.846, 14.542], [9.5, 5.317, 20.052], [8.989, 0.98, 14.617], [3.703, 8.9, 15.213], [1.865, 9.737, 13.684], [0.105, 8.39, 14.383], [0.002, 5.722, 13.768]]}, "structure_after_r2SCAN": {"cell_angstrom": [10.5, 10.5, 29.0], "elements": "O O O O Si O O Si O O O Si O O Si O O Si O O O O O O O O O O Si O Si O Si O O Si O Si O O O O Si O Si O O Si O O Si Si Si O O Si O O O O O Si Si O Si Si O Si Si Si O O O O O O O O O O Hf Hf Hf Hf Hf O Hf O O Hf Hf O O O O O O O O Hf O O O Hf Hf O Hf O O Hf Hf O Hf O O Hf O O O O O O Hf O O Hf Hf Hf O O Hf Hf Hf O Hf O O O O O O O O O Y O O O O O O Ge Y O Y Y O Ge Y O O O Y O O", "tags": "010000101011000010001100101101100111011101101010101010001111111000110110212121212221211122121222221122121221111222212111122112112111222211111221111111111111111111111", "positions_angstrom": [[1.927, 1.31, 7.551], [6.177, 10.36, 15.207], [3.949, 4.829, 5.78], [0.362, 1.265, 5.43], [1.901, 1.433, 5.918], [4.692, 8.739, 5.296], [5.758, 6.501, 11.887], [2.369, 4.428, 5.91], [1.046, 3.373, 14.406], [0.579, 6.617, 7.354], [6.68, 4.909, 10.144], [4.345, 5.71, 12.198], [9.398, 4.539, 7.131], [5.057, 4.369, 7.98], [8.849, 8.543, 5.976], [2.846, 0.21, 5.404], [9.482, 3.453, 12.864], [0.757, 1.27, 8.667], [10.086, 7.746, 5.254], [2.122, 8.178, 5.775], [1.062, 8.755, 11.704], [8.556, 1.176, 11.602], [7.41, 8.107, 5.343], [7.438, 3.297, 8.356], [5.363, 2.692, 9.899], [5.612, 6.641, 6.589], [4.814, 7.92, 9.43], [2.225, 8.136, 9.534], [5.364, 5.053, 6.55], [1.194, 4.255, 11.827], [4.105, 2.927, 10.885], [6.166, 9.104, 7.414], [8.04, 3.655, 6.879], [2.84, 3.476, 10.031], [0.435, 4.992, 9.476], [8.579, 8.342, 9.164], [9.86, 1.13, 7.863], [4.98, 9.583, 15.909], [3.939, 1.402, 11.506], [0.564, 2.464, 9.723], [2.357, 2.89, 5.356], [8.033, 9.76, 9.78], [7.103, 6.194, 11.009], [6.804, 4.389, 6.068], [0.395, 4.252, 13.25], [1.598, 4.3, 7.365], [3.809, 9.254, 11.436], [5.981, 8.136, 6.106], [8.364, 9.191, 12.432], [1.528, 5.65, 5.155], [4.766, 0.067, 11.041], [9.491, 1.085, 6.276], [6.132, 3.843, 9.098], [8.904, 10.156, 5.824], [3.611, 9.394, 7.602], [0.962, 7.053, 5.836], [4.485, 4.104, 11.916], [10.045, 8.098, 9.858], [8.247, 6.025, 12.122], [0.924, 10.399, 9.516], [7.611, 7.23, 9.83], [7.814, 10.262, 11.344], [3.541, 7.906, 10.446], [8.875, 8.168, 7.55], [4.966, 9.235, 8.493], [0.256, 5.11, 7.869], [3.341, 6.483, 11.146], [1.269, 3.813, 10.282], [3.306, 9.262, 6.002], [0.943, 8.921, 10.111], [5.002, 0.028, 9.437], [8.444, 2.309, 6.056], [2.333, 7.062, 23.486], [0.604, 5.823, 17.769], [2.329, 1.813, 23.489], [8.46, 7.704, 15.418], [5.831, 9.502, 23.545], [8.377, 10.752, 16.74], [4.078, 1.853, 21.535], [0.525, 3.51, 19.03], [9.332, 5.691, 22.014], [4.081, 3.106, 23.119], [0.582, 8.355, 23.116], [0.668, 1.57, 19.399], [7.58, 8.355, 23.116], [2.062, 2.966, 16.905], [9.337, 4.501, 17.959], [9.458, 8.318, 19.718], [7.58, 1.855, 21.534], [0.582, 3.105, 23.117], [0.654, 7.203, 19.3], [2.332, 9.503, 23.548], [6.371, 6.004, 15.38], [0.583, 4.576, 21.728], [0.577, 1.854, 21.533], [2.332, 4.254, 23.546], [9.33, 7.059, 23.487], [7.578, 7.105, 21.532], [4.14, 10.131, 17.261], [0.032, 6.913, 15.774], [5.83, 7.062, 23.486], [9.332, 4.251, 23.54], [2.266, 5.836, 19.891], [2.334, 0.441, 22.02], [7.686, 7.108, 19.462], [5.831, 1.813, 23.489], [5.831, 5.692, 22.016], [1.958, 7.266, 15.804], [7.652, 8.443, 17.913], [5.75, 2.665, 19.165], [4.123, 10.024, 19.278], [7.581, 9.828, 21.729], [5.831, 0.442, 22.019], [9.332, 9.499, 23.54], [5.832, 4.253, 23.543], [9.291, 9.755, 18.219], [4.079, 7.103, 21.53], [6.228, 10.463, 11.689], [7.603, 3.33, 18.428], [9.463, 0.589, 19.78], [7.687, 5.978, 17.764], [4.081, 4.576, 21.729], [4.081, 8.354, 23.116], [5.709, 1.941, 17.429], [2.478, 8.327, 18.951], [7.582, 3.106, 23.117], [4.124, 6.77, 19.379], [7.535, 2.114, 16.644], [4.081, 9.826, 21.73], [0.054, 8.322, 17.386], [0.692, 2.03, 15.863], [2.378, 4.335, 18.252], [9.333, 0.441, 22.017], [0.585, 9.828, 21.73], [2.332, 5.691, 22.016], [7.581, 4.578, 21.728], [5.226, 8.414, 19.373], [9.373, 5.204, 15.999], [5.898, 5.894, 19.877], [5.615, 0.715, 19.83], [0.543, 10.953, 17.688], [9.332, 1.809, 23.489], [0.58, 7.102, 21.532], [2.382, 0.557, 19.852], [4.07, 6.639, 15.548], [3.782, 5.887, 13.643], [3.96, 3.498, 19.065], [9.562, 2.737, 16.895], [0.829, 1.04, 12.453], [5.552, 8.11, 16.451], [7.253, 3.085, 15.021], [7.143, 7.177, 16.511], [8.28, 9.812, 14.716], [3.698, 5.84, 17.615], [1.998, 9.335, 16.761], [9.886, 7.547, 12.464], [1.645, 0.393, 15.279], [9.773, 1.667, 12.784], [7.937, 4.896, 14.317], [9.297, 5.776, 19.782], [9.446, 1.163, 14.429], [3.73, 9.085, 14.967], [1.88, 9.903, 13.426], [0.08, 8.563, 14.277], [0.024, 5.776, 13.715]]}, "run_times": ["melt and quench of 2 cells with the learned potential PET-MAD, 64 runs (165 atoms): 2,286 to 6,324 s each on 4 vCPUs (AMD EPYC, Intel Xeon).", "r²SCAN relaxation, 128 runs (165 atoms): 93 to 1,275 s each on 16 vCPUs (AMD EPYC, Intel Xeon).", "HSE06 single point, 4 runs (165 atoms): 415 to 929 s each on 16 vCPUs (AMD EPYC, Intel Xeon)."]}